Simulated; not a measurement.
{"material": "amorphous SiO₂/largely crystalline HfO₂ with an oxide layer of 75% Dy and 25% Sn", "family": "dipole layers between amorphous silica and largely crystalline hafnia", "design": {"dopant": "Dy", "codopant": "Sn", "share": 25}, "added_cations_1e14_per_cm2": {"Dy": 5.44, "Sn": 1.81}, "method": "Learned potentials made this structure. NEP89 quenched the two films, and PET-MAD relaxed them, and then, with every mass set to 25 u, melted the middle of the stack at 5000 K, held it at 3200 K for 4.5 ps, cooled it to 1400 K in 9 ps and then to 100 K, and relaxed it. r²SCAN in our DFT code at 500 eV (PAW, Γ point, dipole correction) then relaxed it for up to 12 steps, towards 0.12 eV/Å. Atoms tagged 0 stayed where the potentials put them, and those tagged 2 moved as one body. The undoped stacks' and crystalline oxides' values were calculated beforehand in our DFT code, with the same PAW files. A threshold shift is the vacuum step of a blank, which is the same stack with a layer of HfO₂, less this stack's. The learned potential is poor for open 4f shells, so it melted Y in place of Dy, and only the DFT relaxation tells the two apart. There Dy is trivalent, with its 4f electrons held in the core, so their levels are left out of the gap.", "check_against_measurements": "This method missed its check: for six elements, differences between mean shifts were 0.32 V off, where 0.25 was allowed and predicting no change gives 0.44. That supports a large change's direction, and not its size. The other quantities are unchecked. Measured with Dy alone, in other stacks: about −0.25 V from a 1 nm cap, of which an unknown share reached the interface (Van Elshocht et al., Journal of Vacuum Science and Technology B 27, 209, 2009). No measured shift was compared for Sn.", "limits": "There is no silicon channel, gate metal or fixed charge, and the layer was put at the interface by hand. The potentials have no explicit long-range electrostatics. PET-MAD's energies favour large dipoles more than r²SCAN's do, so it probably exaggerates differences between layers. The slab's free faces can set its gap. The melt's height is fixed by an assumed volume for each oxide, which the added thickness mostly repeats.", "note": "This is one small glass. Its step scatters from glass to glass by 0.6 to 1.2 V, depending on the layer, so only the mean of many is a prediction. A state's shares are as our DFT code divides it among the atoms, and another division would give other shares.", "caution": "Some of these results are doubtful; see the notes after them.", "zero_of_the_shifts": "The blank only adds HfO₂ to HfO₂, which should shift nothing, yet its vacuum step lies 0.26 ± 0.05 V from that of the stack with no layer, for an unknown cause. So the zero of these shifts is unsure by about that much, and those from the blank were mostly more negative than the measured ones. This layer's mean shift is negative from the blank and positive from the stack with no layer, so the calculation doesn't show which way it moves a threshold.", "threshold_shift_of_all_cells_V": {"mean": -0.245, "standard_error": 0.073, "cells": 123, "mean_from_the_stack_with_no_layer": 0.01}, "r2SCAN": {"vacuum_step_hafnia_less_silica_eV": -2.359, "slab_gap_eV": 3.592, "highest_filled_state_shares": {"O": 0.95, "Si": 0.02, "Hf": 0.01, "Sn": 0.0, "Dy": 0.01}, "lowest_empty_state_shares": {"O": 0.41, "Si": 0.0, "Hf": 0.56, "Sn": 0.02, "Dy": 0.01}, "threshold_shift_V": 0.719, "largest_force_left_eV_per_angstrom": 0.072, "dopants": {"Dy": {"effective_coordination_number": 5.03, "oxygen_bond_angstrom": 2.248, "share_of_its_oxygens_on_Si": 0.5, "share_of_its_oxygens_on_Hf": 0.46}, "Sn": {"effective_coordination_number": 5.33, "oxygen_bond_angstrom": 2.027, "share_of_its_oxygens_on_Si": 0.0, "share_of_its_oxygens_on_Hf": 0.82}}, "Si_O_Si_bridges": 42, "oxygens_on_one_Si": 12, "O_O_bonds": 0}, "HSE06_on_that_structure": {"vacuum_step_hafnia_less_silica_eV": -2.539, "slab_gap_eV": 4.613}, "structure_from_the_learned_potentials": {"cell_angstrom": [10.5, 10.5, 29.0], "elements": "O O Si O Si O Si O O O O Si O Si O O Si O O O O O O Si O O O O Si O O O Si Si Si O O Si O O Si O Si O O Si Si O O Si O Si Si O Si Si O O O O O O O O O O O Si O O Si Si O O Hf Hf O O O Hf Hf O O O O Hf Hf O Hf O Hf Hf O O O O O O O Hf Hf O O O O O O O O O Hf Hf O O O Hf Hf O O Hf O Hf O O O O Hf O Hf Hf O Hf Hf O O O O O Hf O Hf O O O O O Sn Dy Dy Dy O O O Dy O Dy Sn O O O O O O Dy O", "tags": "000011001110110101010000001100001000010110110011101011110100011001001010111221221112122122212111212211112111122112121222212221112221122212121221111111111111111111111", "positions_angstrom": [[2.664, 7.051, 7.516], [5.564, 3.476, 7.987], [6.219, 0.589, 7.017], [2.446, 10.055, 8.927], [5.831, 2.859, 11.325], [10.467, 7.794, 12.272], [6.163, 3.412, 6.486], [1.375, 8.033, 5.483], [6.419, 8.251, 14.235], [6.701, 6.736, 10.107], [7.98, 5.079, 13.774], [8.824, 4.387, 7.304], [4.91, 5.884, 11.928], [7.562, 0.975, 9.751], [7.292, 1.156, 8.129], [0.845, 5.539, 11.142], [5.41, 6.345, 5.993], [4.111, 7.167, 9.818], [6.736, 7.254, 5.684], [0.202, 10.17, 10.155], [0.376, 8.959, 7.734], [8.032, 5.595, 7.984], [9.531, 3.603, 8.545], [0.558, 3.048, 8.567], [3.46, 4.846, 8.565], [6.916, 9.828, 6.282], [6.237, 1.521, 10.519], [8.052, 10.038, 10.445], [0.179, 8.973, 6.136], [4.008, 6.889, 5.299], [3.392, 2.081, 8.587], [5.607, 4.732, 5.669], [0.59, 3.974, 11.452], [7.649, 8.38, 6.474], [3.836, 6.4, 8.443], [9.908, 4.815, 6.164], [5.872, 1.86, 6.02], [7.39, 8.5, 15.5], [5.21, 6.528, 7.592], [1.24, 7.827, 9.935], [8.095, 3.855, 12.764], [7.77, 8.082, 8.085], [5.326, 7.059, 10.944], [9.314, 6.832, 9.974], [9.162, 8.438, 5.837], [3.307, 0.58, 7.965], [7.947, 6.814, 9.092], [9.782, 5.203, 17.75], [9.636, 3.729, 12.149], [0.934, 4.253, 6.058], [1.535, 3.375, 12.626], [4.21, 3.451, 8.851], [9.471, 0.252, 11.009], [5.575, 0.074, 13.427], [1.07, 9.239, 9.171], [5.308, 8.998, 13.284], [0.987, 2.714, 5.437], [4.583, 3.493, 10.446], [1.383, 4.032, 7.588], [1.86, 5.415, 5.425], [4.829, 0.07, 7.713], [0.998, 3.12, 10.114], [7.124, 3.824, 11.461], [2.594, 0.757, 6.51], [7.766, 3.491, 6.505], [8.95, 1.685, 10.315], [0.278, 0.039, 5.629], [2.464, 6.873, 5.896], [5.449, 8.466, 11.745], [0.528, 1.597, 7.818], [0.164, 7.037, 10.886], [1.073, 1.298, 6.288], [4.57, 4.847, 17.968], [2.182, 6.877, 19.55], [8.805, 5.085, 19.546], [2.406, 8.676, 23.28], [0.936, 8.679, 21.887], [1.17, 0.626, 14.844], [8.907, 8.687, 21.68], [2.408, 1.674, 23.28], [8.762, 8.817, 19.538], [10.265, 1.668, 18.028], [7.183, 7.104, 16.414], [1.26, 10.427, 23.701], [7.716, 0.235, 19.177], [2.407, 5.172, 23.278], [10.324, 3.425, 22.165], [1.958, 5.12, 17.537], [7.661, 5.177, 23.264], [3.705, 6.924, 23.65], [5.07, 6.926, 22.175], [3.535, 1.658, 19.538], [3.704, 10.425, 23.655], [7.071, 5.42, 18.566], [2.172, 8.9, 17.888], [3.113, 5.372, 14.398], [8.907, 1.676, 21.682], [7.681, 3.168, 19.387], [0.939, 5.174, 21.882], [5.068, 10.426, 22.177], [3.224, 5.1, 19.555], [7.0, 8.308, 18.852], [4.84, 10.312, 20.005], [4.746, 6.868, 19.902], [3.653, 8.68, 21.694], [9.646, 6.941, 19.918], [2.341, 3.321, 19.515], [4.854, 3.403, 20.065], [4.268, 6.693, 16.437], [6.182, 8.677, 21.881], [5.071, 3.425, 22.174], [0.501, 3.517, 17.356], [10.086, 3.527, 20.011], [6.185, 1.674, 21.888], [10.037, 8.938, 18.023], [10.326, 6.926, 22.163], [3.4, 8.614, 19.571], [8.958, 6.929, 23.632], [6.514, 10.424, 23.699], [7.66, 8.677, 23.266], [8.91, 5.178, 21.679], [5.724, 6.858, 17.947], [1.26, 3.426, 23.701], [8.956, 10.429, 23.643], [3.656, 1.673, 21.694], [10.119, 10.451, 20.085], [0.963, 10.44, 18.443], [3.999, 10.359, 15.955], [7.662, 1.675, 23.27], [10.322, 10.429, 22.167], [3.705, 3.422, 23.65], [6.029, 10.196, 18.174], [9.008, 1.727, 19.61], [6.185, 5.177, 21.88], [6.515, 3.43, 23.695], [1.263, 6.923, 23.696], [2.366, 1.315, 17.774], [8.955, 3.428, 23.636], [3.388, 8.412, 15.792], [3.656, 5.172, 21.694], [3.405, 4.646, 16.093], [0.938, 1.677, 21.885], [6.516, 6.928, 23.694], [4.666, 8.681, 17.928], [9.895, 0.365, 12.572], [8.926, 8.671, 15.091], [6.038, 3.471, 18.32], [3.59, 4.442, 12.604], [6.07, 1.738, 14.585], [0.173, 9.035, 13.988], [5.162, 2.805, 12.8], [4.238, 2.779, 15.479], [3.853, 8.532, 13.892], [0.826, 7.118, 17.685], [6.734, 3.448, 16.446], [10.398, 2.246, 13.941], [2.789, 1.38, 15.785], [5.175, 1.608, 18.158], [8.019, 2.472, 13.665], [9.787, 3.459, 15.793], [2.291, 10.448, 19.937], [1.46, 7.938, 15.593], [1.806, 3.199, 15.866], [8.134, 4.979, 15.889], [6.858, 9.834, 16.364]]}, "structure_after_r2SCAN": {"cell_angstrom": [10.5, 10.5, 29.0], "elements": "O O Si O Si O Si O O O O Si O Si O O Si O O O O O O Si O O O O Si O O O Si Si Si O O Si O O Si O Si O O Si Si O O Si O Si Si O Si Si O O O O O O O O O O O Si O O Si Si O O Hf Hf O O O Hf Hf O O O O Hf Hf O Hf O Hf Hf O O O O O O O Hf Hf O O O O O O O O O Hf Hf O O O Hf Hf O O Hf O Hf O O O O Hf O Hf Hf O Hf Hf O O O O O Hf O Hf O O O O O Sn Dy Dy Dy O O O Dy O Dy Sn O O O O O O Dy O", "tags": "000011001110110101010000001100001000010110110011101011110100011001001010111221221112122122212111212211112111122112121222212221112221122212121221111111111111111111111", "positions_angstrom": [[2.664, 7.051, 7.516], [5.564, 3.476, 7.987], [6.219, 0.589, 7.017], [2.446, 10.055, 8.927], [5.871, 2.906, 11.262], [10.469, 7.692, 12.194], [6.163, 3.412, 6.486], [1.375, 8.033, 5.483], [6.418, 8.243, 13.947], [6.728, 6.767, 10.108], [7.983, 5.138, 13.61], [8.824, 4.387, 7.304], [4.982, 5.966, 11.964], [7.561, 0.967, 9.736], [7.292, 1.156, 8.129], [0.94, 5.484, 11.077], [5.41, 6.345, 5.993], [4.101, 7.13, 9.829], [6.736, 7.254, 5.684], [0.194, 10.114, 10.161], [0.376, 8.959, 7.734], [8.032, 5.595, 7.984], [9.531, 3.603, 8.545], [0.558, 3.048, 8.567], [3.46, 4.846, 8.565], [6.916, 9.828, 6.282], [6.248, 1.536, 10.514], [8.023, 10.021, 10.416], [0.179, 8.973, 6.136], [4.008, 6.889, 5.299], [3.392, 2.081, 8.587], [5.607, 4.732, 5.669], [0.623, 3.928, 11.41], [7.649, 8.38, 6.474], [3.836, 6.4, 8.443], [9.908, 4.815, 6.164], [5.872, 1.86, 6.02], [7.319, 8.376, 15.271], [5.21, 6.528, 7.592], [1.276, 7.792, 9.891], [8.115, 3.892, 12.633], [7.77, 8.082, 8.085], [5.345, 7.103, 10.914], [9.351, 6.766, 9.923], [9.162, 8.438, 5.837], [3.307, 0.58, 7.965], [7.961, 6.811, 9.077], [9.61, 5.136, 17.503], [9.659, 3.734, 12.069], [0.934, 4.253, 6.058], [1.537, 3.29, 12.579], [4.21, 3.451, 8.851], [9.448, 0.217, 10.967], [5.502, 0.132, 13.328], [1.082, 9.221, 9.158], [5.26, 9.064, 13.136], [0.987, 2.714, 5.437], [4.599, 3.524, 10.421], [1.383, 4.032, 7.588], [1.86, 5.415, 5.425], [4.829, 0.07, 7.713], [1.036, 3.066, 10.094], [7.165, 3.869, 11.315], [2.594, 0.757, 6.51], [7.766, 3.491, 6.505], [8.96, 1.66, 10.286], [0.278, 0.039, 5.629], [2.464, 6.873, 5.896], [5.364, 8.576, 11.589], [0.528, 1.597, 7.818], [0.209, 6.966, 10.806], [1.073, 1.298, 6.288], [4.361, 4.768, 17.653], [1.885, 6.819, 19.221], [8.561, 5.003, 19.242], [2.055, 8.585, 22.95], [0.585, 8.588, 21.557], [1.186, 0.494, 14.682], [8.556, 8.596, 21.35], [2.057, 1.583, 22.95], [8.44, 8.745, 19.206], [10.016, 1.579, 17.751], [7.01, 6.984, 16.151], [0.909, 10.336, 23.371], [7.391, 0.173, 18.769], [2.056, 5.081, 22.948], [9.973, 3.334, 21.834], [1.768, 5.108, 17.236], [7.31, 5.087, 22.934], [3.354, 6.834, 23.32], [4.719, 6.836, 21.844], [3.241, 1.573, 19.227], [3.353, 10.334, 23.325], [6.85, 5.312, 18.239], [1.925, 8.858, 17.57], [2.838, 5.35, 14.125], [8.556, 1.586, 21.352], [7.368, 3.105, 19.196], [0.588, 5.084, 21.551], [4.717, 10.335, 21.847], [2.949, 5.048, 19.2], [6.673, 8.236, 18.556], [4.506, 10.228, 19.645], [4.446, 6.755, 19.592], [3.302, 8.589, 21.364], [9.328, 6.874, 19.632], [2.013, 3.263, 19.076], [4.5, 3.342, 19.751], [4.111, 6.607, 16.097], [5.831, 8.587, 21.551], [4.72, 3.335, 21.844], [0.385, 3.434, 17.212], [9.801, 3.423, 19.684], [5.834, 1.584, 21.558], [9.772, 8.845, 17.741], [9.975, 6.836, 21.833], [3.102, 8.531, 19.257], [8.606, 6.839, 23.302], [6.163, 10.334, 23.369], [7.308, 8.587, 22.936], [8.559, 5.088, 21.349], [5.523, 6.756, 17.631], [0.909, 3.336, 23.371], [8.605, 10.338, 23.313], [3.305, 1.582, 21.364], [9.777, 10.367, 19.769], [0.666, 10.359, 18.148], [4.027, 10.342, 15.955], [7.311, 1.584, 22.94], [9.971, 10.338, 21.837], [3.354, 3.331, 23.32], [5.67, 10.122, 17.743], [8.675, 1.619, 19.268], [5.834, 5.087, 21.55], [6.164, 3.339, 23.365], [0.912, 6.833, 23.366], [2.128, 1.194, 17.505], [8.604, 3.337, 23.305], [3.249, 8.375, 15.631], [3.305, 5.082, 21.364], [3.184, 4.614, 15.791], [0.587, 1.587, 21.555], [6.165, 6.838, 23.364], [4.381, 8.522, 17.618], [9.836, 0.324, 12.539], [8.887, 8.475, 14.972], [5.787, 3.388, 18.053], [3.558, 4.514, 12.376], [6.041, 1.822, 14.429], [0.1, 8.976, 13.838], [5.189, 2.933, 12.729], [4.112, 2.783, 15.244], [3.81, 8.618, 13.783], [0.563, 7.061, 17.325], [6.646, 3.278, 16.252], [10.419, 2.216, 13.848], [2.764, 1.316, 15.59], [4.893, 1.577, 17.884], [7.985, 2.519, 13.531], [9.68, 3.375, 15.627], [1.956, 10.356, 19.665], [1.351, 7.821, 15.347], [1.663, 3.075, 15.68], [8.028, 4.857, 15.701], [6.764, 9.69, 16.128]]}, "notes_on_the_results": {"known_limit": "Where our DFT code holds a lanthanide's 4f shell in the core, it uses pslibrary's PAW files with an added f projector. That projector was set by agreement with VASP, so a repeat in VASP isn't wholly independent. "}, "run_times": ["melt and quench of 2 cells with the learned potential PET-MAD, 64 runs (165 atoms): 2,145 to 5,283 s each on 4 vCPUs (AMD EPYC, Intel Xeon).", "r²SCAN relaxation in our DFT code, 126 runs (165 atoms): 118 to 1,327 s each on 16 vCPUs (AMD EPYC, Intel Xeon).", "HSE06 single point in our DFT code, 4 runs (165 atoms): 868 to 1,175 s each on 16 vCPUs (AMD EPYC, Intel Xeon)."]}